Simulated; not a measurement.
{"formula": "LiBaMg2AlSi3O10F2", "space_group": "P1", "property": "effective masses", "method": {"name": "r²SCAN without spin–orbit coupling or phonons, as the bare bands' conductivity masses, averaged over each edge's carriers at 300 K", "program": "The DFT code and BoltzTraP2 26.3.1", "known_error": "We have no test on bands as narrow as its holes', whose masses depend strongly on the functional, and whose real carriers often hop as small polarons, while in our tests the electrons' masses of 12 semiconductors were 8% off HSE06's."}, "notes": ["A carrier's mass is the harmonic mean over directions.", "The distance to the next band is the least at one k-point, among the states within 0.1 eV of the edge.", "A density-of-states mass gives the effective density of states at 300 K, and can lie under the conductivity mass where a band isn't parabolic.", "Values are capped at 50 mₑ. A heavier mass is only rough, and the interpolation's noise can make it far too light.", "Coordinates of k are in the reciprocal axes of the conventional cell.", "The remaining notes are on the crystal's structure and ground state.", "The gap in r²SCAN is typically 20 to 30% too narrow, by our tests."], "values": {"electron_mass_mₑ": 0.56, "electron_masses_by_direction_mₑ": {"at 10° from the normal to the ac plane": 0.51, "at 4° from a": 0.52, "normal to the ab plane": 0.67}, "electron_density_of_states_mass_mₑ": 0.55, "effective_density_of_conduction_states_at_300_K_per_cm3": 1e+19, "conduction_bottom_at": "Γ", "distance_to_the_next_conduction_band_eV": 1.05, "hole_mass_mₑ": 20, "hole_masses_by_direction_mₑ": {"at 2° from a": 12, "at 10° from the normal to the ac plane": 16, "normal to the ab plane": "over 50"}, "hole_density_of_states_mass_mₑ": 17, "effective_density_of_valence_states_at_300_K_per_cm3": 1.8e+21, "valence_top_at": "near k = (−0.29, 0.55, 0.16)", "distance_to_the_next_valence_band_eV": 0.04}, "structure": {"cell": {"a": 5.245, "b": 5.255, "c": 10.095, "alpha": 95.49, "beta": 94.71, "gamma": 119.79}, "sites": [["Li", "1a", 0.0058, 0.0049, 0.0035], ["Ba", "1a", 0.5022, 0.496, 0.4747], ["Mg", "1a", 0.3467, 0.671, 0.9971], ["Mg", "1a", 0.6745, 0.3353, 0.9986], ["Al", "1a", 0.7678, 0.0913, 0.2641], ["Si", "1a", 0.104, 0.7593, 0.2734], ["Si", "1a", 0.2501, 0.9139, 0.7234], ["Si", "1a", 0.9179, 0.2508, 0.7232], ["O", "1a", 0.0599, 0.057, 0.6569], ["O", "1a", 0.0479, 0.6983, 0.1127], ["O", "1a", 0.0627, 0.5582, 0.6539], ["O", "1a", 0.3036, 0.9615, 0.8812], ["O", "1a", 0.4496, 0.8979, 0.3409], ["O", "1a", 0.5619, 0.06, 0.6561], ["O", "1a", 0.7038, 0.0351, 0.0947], ["O", "1a", 0.9185, 0.4613, 0.3417], ["O", "1a", 0.9723, 0.313, 0.881], ["O", "1a", 1.0126, 0.9928, 0.34], ["F", "1a", 0.3879, 0.3836, 0.1025], ["F", "1a", 0.6143, 0.6003, 0.882]], "relaxed_in": "r²SCAN", "starting_structure": "a calculated one from the Materials Project"}, "ground_state": {"method": "r²SCAN", "program": "dft", "energy_above_hull_meV_per_atom": 7, "magnetic_order": "none"}, "notes_on_the_results": {"notes": ["Holes, whose edge lies at a point near k = (−0.29, 0.55, 0.16): 11.9 mₑ at 2° from a, 16.3 at 10° from the normal to the ac plane and 270 normal to the ab plane, with a harmonic mean of 20.1. Their density-of-states mass, with all bands and valleys, is 17.0 mₑ. At the edge's own wavevector, the next band lies 0.37 eV lower. Among the states within 0.1 eV of the edge, that vertical distance falls to about 0.04 eV."]}, "run_times": {"this_property": ["r²SCAN single point with band energies, 5 runs (20 atoms, 60 k-points): from 25 s (bands at 114 k-points) to 66 s (bands at 320 k-points) on 16 vCPUs, summing to 3.8 min.", "r²SCAN single point with band energies (20 atoms, 60 k-points, bands at 1 k-point): 42 s on 4 vCPUs (Intel Xeon).", "BoltzTraP2, band interpolation and Boltzmann transport (20 atoms, 3 bands, 644 irreducible k-points): 8 s on 4 vCPUs (Intel Xeon).", "Together these used 64 vCPU-minutes."]}}